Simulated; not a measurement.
{"step": "CCN* → C2* + N*", "face": "CoSi₂(111)", "about": "Part of a survey of atoms and small clusters of C, B, Si and P, some with N or O, which a precursor or co-reactant might leave in the thermal atomic layer deposition of CoSi2 on itself. The slab was cut from the crystal at rev-vdW-DF2's lattice (a = 5.349 Å), and is 10.7 Å thick, with its lowest 50% of atoms held and Si outermost. In rev-vdW-DF2 it had the lowest surface energy of 18 endings of 9 low-index faces that aren't polar, each in its smallest cell, at chemical potentials midway between those of the film's equilibria with its two neighbouring solids. In rev-vdW-DF2's tests of this slab with Cl, CO and an adatom, a finer k-mesh than the energies' moved an energy of adsorption by up to 0.02 eV (1.6%), a wider cell (where the site was the same) by 0.01 eV (1.2%), and more held layers by 0.09 eV (7.5%), where the percentages are of those energies' mean size.", "method": "Plane-wave PAW DFT in our DFT code. rev-vdW-DF2 made the structures and vibrations, from starts that learned potentials proposed, and r²SCAN+rVV10, optB88-vdW and RPBE are single points on those structures. optB88-vdW is close kin to rev-vdW-DF2, so their agreement shows little, and RPBE has no dispersion, so it binds large fragments too weakly. A star marks what is adsorbed. Each fragment is alone in its cell on a clean face, where a film that grows is crowded and rough. Energies are electronic, with no zero-point energy unless they say so. The slab is Co36Si72, with its lowest 54 atoms held, in a cell of 1.12 nm² by 25 Å, with a dipole correction. Its k-mesh is 2×2 shifted for structures and 3×3 shifted for energies, which are extrapolated from a Gaussian smearing of 0.2 eV. Each energy had a search for lower electronic states. rev-vdW-DF2's also tested for a magnet, and the other methods have spin only where it found one. Wavenumbers are with the slab held still, so by the reduced mass the stretch of a bond to one of its atoms is too low, by up to about half where that atom is much the lighter. Reactants and products are each at their lowest found, and apart, from runs that aren't among those timed here. Atoms count as bonded within 1.22 times the sum of their covalent radii plus 0.1 Å, and hollows of different stacking aren't told apart.", "search": "The learned potential PET-MAD began 18 scans and 40 guesses with the bonds half made, and refined the lowest, which it also tried at 24 other places. Another learned potential climbed from 32 copies of the lowest tops. DFT tried 2 of the lowest paths, and a lower one may exist. Moves between sites and conformers are taken to be faster than the step. One calculator jumped between all these structures, which is the likely cause of any warning on its trajectory's energy.", "known_errors": ["Against 15 barriers of small molecules on Ru, Rh, Ir and NiAl, derived from measurements (three are those of functionals that match molecular beams, one of them RPBE), the mean absolute error was 0.41 eV (46% of the mean size) in rev-vdW-DF2, 0.50 (55%) in r²SCAN+rVV10, 0.35 (39%) in optB88-vdW and 0.16 (18%) in RPBE. On average rev-vdW-DF2 put the 7 from the gas 0.56 eV (77%) too low, the 5 splittings on the surface 0.29 eV (31%) too low and the 3 recombinations 0.28 eV (22%) too high. In rev-vdW-DF2, 29 differences between them of over 0.2 eV (0.87 on average) were 58% off, and 86% had the right sign. So rev-vdW-DF2 missed our pass mark (0.2 eV and 25%, with differences under 50% off and 85% right in sign). RPBE met it. Trends between faces are barely tested. No measured case had a halogen, a precursor or a large ligand, or was on Mo or a silicide.", "No measured case had B, Si, P, a bare cluster or a C–C scission, and the error in an energy of formation grows with each atom.", "A random 162 steps were searched again on PET-MAD alone, about three times as hard and from another seed. In rev-vdW-DF2 its top was over 0.1 eV lower (about 14% of a typical barrier) in 24, and that much higher in 11. Only 10 of the lower ones were converged saddles that lead to the products, and those were at most 0.5 eV lower.", "As a test of the program alone, VASP made r²SCAN+rVV10 single points on the same structures for 1099 steps of smaller fragments without spin. Its barriers differed from our DFT code's by a mean 0.004 eV (0.6% of their mean size), and by at most 0.03."], "outcome": "The top is a saddle that was converged on DFT's forces, with a negative curvature along its mode. DFT relaxations from its two sides gave the structures before and after it. Those could stop at 0.05 eV/Å, so either may be a shelf and no true minimum.", "top_above_the_reactants_eV": {"rev-vdW-DF2": 1.16, "r²SCAN+rVV10": 1.14, "optB88-vdW": 1.2, "RPBE": 1.49, "range": "0.35 eV, 28% of their mean size (0.06 eV without RPBE)"}, "reaction_energy_eV": {"rev-vdW-DF2": 0.78, "r²SCAN+rVV10": 0.62, "optB88-vdW": 0.75, "RPBE": 1.12, "range": "0.50 eV, 61% of their mean size (0.16 eV without RPBE)", "signs": "agree"}, "rates": {"about": "By transition-state theory, at kT/h over the highest in free energy of the top and the two sides, with no tunnelling, diffusion or count of equivalent paths. Where two fragments meet, a constant is per site, and is to be multiplied by both coverages. The adsorbate's atoms vibrate harmonically on a rigid slab, with imaginary modes and those under 50 cm⁻¹ raised to that, which understates the entropy of what is loosely bound.", "°C": [200, 300, 400], "forward": {"rev-vdW-DF2_zero_point_change_to_the_top_eV": -0.06, "rev-vdW-DF2_prefactor_over_the_top_at_300_°C_per_s": "3.1e+12", "log10_rate_constant_per_s": {"rev-vdW-DF2": [0.7, 2.8, 4.3], "r²SCAN+rVV10": [1.0, 3.0, 4.4], "optB88-vdW": [0.3, 2.5, 4.0], "RPBE": [-2.8, -0.1, 1.8], "range": [3.8, 3.1, 2.6], "range_without_RPBE": [0.7, 0.5, 0.4]}}, "backward": {"rev-vdW-DF2_zero_point_change_to_the_top_eV": -0.03, "rev-vdW-DF2_prefactor_over_the_top_at_300_°C_per_s": "3.6e+12", "log10_rate_constant_per_s": {"rev-vdW-DF2": [8.9, 9.5, 10.0], "r²SCAN+rVV10": [7.4, 8.3, 9.0], "optB88-vdW": [8.1, 8.9, 9.4], "RPBE": [8.9, 9.6, 10.0], "range": [1.5, 1.3, 1.0], "range_without_RPBE": [1.5, 1.2, 1.0]}}}, "in_rev-vdW-DF2": {"apart": {"CCN*": "C to 1 Co and 2 Si; C to 1 Si; N to 1 Si", "C2*": "C to 1 Co and 1 Si (×2)", "N*": "N to 2 Co and 2 Si"}, "along_the_path": {"before": {"eV_against_the_top_on_the_structures_mesh": -0.46, "parting_C2–N3_Å": 1.46, "bonded": "C to 1 Co and 2 Si (×2); N to 2 Co and 1 Si"}, "top": {"eV_against_the_top_on_the_structures_mesh": 0.0, "parting_C2–N3_Å": 1.99, "bonded": "C to 1 Co and 2 Si; C to 1 Co and 1 Si; N to 2 Co and 2 Si"}, "after": {"eV_against_the_top_on_the_structures_mesh": -0.4, "parting_C2–N3_Å": 2.76, "bonded": "C to 1 Co and 2 Si; C to 1 Co and 1 Si; N to 2 Co and 2 Si"}}, "at_the_top": {"bonds_to_the_slab_Å": {"C1–Si(s)": [1.93, 1.94], "C1–Co(s)": [2.05], "C2–Si(s)": [1.87], "C2–Co(s)": [1.98], "N3–Si(s)": [1.78, 1.93], "N3–Co(s)": [1.95, 2.09]}, "own_bonds_Å": {"C1–C2": 1.39}, "bader_charge_e": -3.53, "bader_charges_e": {"C1": -1.23, "C2": -0.73, "N3": -1.58}, "work_function_eV": {"clean": 5.15, "with_it": 5.02}, "d_band_centre_of_the_bonded_atoms_when_clean_eV": -1.26, "largest_move_of_a_slab_atom_Å": 0.94, "wavenumbers_cm-1": "341i 321 358 448 490 552 606 737 1241", "structure_Å": "C1 0.00 0.00 1.13; C2 -1.38 -0.15 1.02; N3 -1.64 1.59 0.10; Co(s) -0.64 -0.01 -0.81; Si(s) 0.06 1.84 0.56; Si(s) 1.26 -1.12 0.17; Si(s) -2.65 -1.17 0.10; Si(s) -2.64 0.98 -1.43; Co(s) -2.59 3.16 -0.57"}}, "notes_on_the_results": {"doubts": ["N* moves an atom of the slab by 0.81 Å, so it doesn't simply lie on the face as that was cut.", "The top moves an atom of the slab by 0.94 Å, so it doesn't simply lie on the face as that was cut."]}, "run_times": ["a search for a fragment's poses with the learned potential PET-MAD (111 atoms): 625 s on 16 vCPUs (AMD EPYC).", "a search for a step's saddles with the learned potential PET-MAD (111 atoms): 1,870 s on 16 vCPUs (Intel Xeon).", "rev-vdW-DF2 search for a saddle and its ends in our DFT code, with the learned potential PET-MAD choosing the steps (111 atoms): 943 s on 16 vCPUs (Intel Xeon).", "rev-vdW-DF2 relaxation of a slab in our DFT code (108 atoms): 32 s on 16 vCPUs (AMD EPYC).", "rev-vdW-DF2 single point on a slab in our DFT code, with a search for lower electronic states, 3 runs (108 to 111 atoms): 21 to 611 s each on 16 vCPUs (AMD EPYC, Intel Xeon).", "r²SCAN+rVV10 single point on a slab in our DFT code, with a search for lower electronic states, 2 runs (108 to 111 atoms): 135 to 187 s each on 16 vCPUs (AMD EPYC).", "optB88-vdW single point on a slab in our DFT code, with a search for lower electronic states, 2 runs (108 to 111 atoms): 38 to 125 s each on 16 vCPUs (AMD EPYC, Intel Xeon).", "RPBE single point on a slab in our DFT code, with a search for lower electronic states, 2 runs (108 to 111 atoms): 31 to 49 s each on 16 vCPUs (AMD EPYC, Intel Xeon).", "searches for saddles and their ends with a learned potential, and not DFT (111 atoms): 29 s on one shared H100.", "rev-vdW-DF2 force constants of an adsorbate by finite differences in our DFT code (111 atoms): 1,024 s on 16 vCPUs (Intel Xeon)."]}